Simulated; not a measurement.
{"defect": "a vacancy of O", "place": "5.3 Å into the amorphous Al₂O₃ from interface 2, the lower (001) face of Si under Al₂O₃", "stack": "Al₂O₃ on Si(001)", "series": ["the O vacancy in a stack of Al₂O₃ on Si(001), by its depth at interface 2, the lower (001) face of Si under Al₂O₃"], "model": "The clean cell has 255 atoms and is 10.9 × 10.9 Å in the plane. It repeats 17 Å of Si and 15 Å of amorphous Al₂O₃, with no vacuum. The cell is a periodic stack of 17 Å of Si(001), at its own r²SCAN lattice in the plane, and 15 Å of amorphous Al₂O₃, of about 3.2 g/cm³. The channel's two faces have 24 Si–O and 4 Si–H bonds, and 2 Si–Si between their own atoms. The film has just enough oxygen to close every shell. The learned potentials NEP89 and PET-MAD melted the film and cooled it over about 110 ps, with restraints that kept the faces' chosen bonds, the layers and a small dipole, and kept it from crystallising. It was chosen from several such quenches for a clean gap and a weak field in the channel, in r²SCAN. r²SCAN made and undid 12 defects in it, to let it settle, and relaxed its atoms and its period. A real interface has many local structures, and this is only one model. The disorder of so small a cell leaves a built-in field of about 0.7 V/nm in the film, in HSE06, which shifts its levels with depth.", "method": "Plane-wave PAW DFT in our DFT code, with waves that fade out about a cutoff of 510 eV and end at 561, the one k-point (¼, ¼, ¼) and 0.01 eV of Gaussian smearing. The meta-GGA r²SCAN and the screened hybrid HSE06 each relaxed all the atoms, at a fixed lattice. The learned potential PET-MAD, which knows no charge, relaxed 56 starts near this site and proposed 24 forms. Rough neutral single points, and then the relaxed states' orbitals, suggested which charges could be stable with the Fermi level between about -1.6 and 2.4 eV on HSE06's scale below. No charge past ±4 was tried, nor past ±2 in a cell that differs from the clean one only by an O atom or an added H. r²SCAN relaxed the likeliest forms, and some that were built by rule, with the charge +2, +1 or 0. In each charge that it held, it also relaxed any new form among the lowest two that another learned potential found from those forms and 32 or more distortions. That search had two rounds, whose starts and forms are counted together, repeats included. The second had more and other distortions, and handed up to twice as many forms to r²SCAN. HSE06 relaxed the lowest of them and further starts, with the charge +2, +1 or 0. Each charge's lowest state was then solved again, in every functional, with a free spin and a search for lower electronic states. A charge counts only if it stays at the defect. Its periodic images are removed by this study's own solution of Komsa and Pasquarello's model, with a Gaussian charge and a fitted dipole between layers of calculated permittivity, lined up at the far atoms. As a check, HSE06 relaxed each state again in a cell of twice the area, without that search. A layer's band edges are calculated apart, in the same functional on a k-mesh, and lined up by the potential at its inner atoms. They are the bulk material's, and lack a thin layer's confinement, though a monolayer's are those of the lone sheet. A crystal's have r²SCAN's shift from spin–orbit coupling, which nothing else has, and a glass's lie in the tails of its bands. No energy has vibrations or temperature.", "known_errors": "Against 10 measured levels of dangling bonds at Si and SiC under SiO₂, HSE06 was 0.58 eV off on average (28% of the gap). That failed our check, as it did no better between like cases than predicting no change. On Si its +1/0 levels were on average 0.31 eV too low (28%), and its 0/−1 levels 0.13 eV too high (12%). On SiC those of a C adatom over a second-layer C, which may not be the measured centre, were 2.01 eV too high (62%). Against 46 measured levels of main-group defects in bulk crystals, placed in the middle of such stacks' channels, HSE06 gave a value for 43, and was 0.13 eV off on average (7% of the gap). That missed our marks, but beat predicting no change between like cases. Against 24 measured levels of transition metals placed likewise, HSE06 was 0.18 eV off on average (13% of the gap). That passed our check. Against 9 measured levels in insulators, which are less surely assigned, HSE06 gave a value for 7, and was 0.54 eV off on average (8% of the insulator's calculated gap), mostly too low. That missed our marks, but beat predicting no change between like cases. Against 36 measured valence offsets at insulators, HSE06 was 0.73 eV off on average (36% of their size), mostly too low. That missed our marks, but beat predicting no change between like cases. HSE06's isotropic hyperfine couplings were a median of 22% from 9 measured ones. That missed our marks, but beat predicting no change between like cases. This stack's HSE06 barrier for holes from Si into amorphous Al₂O₃, as a mean over its interfaces, is 0.44 eV (14%) under the median of 4 laboratories' measurements, which span 0.8 eV. This stack's HSE06 barrier for electrons from the valence edge of Si into amorphous Al₂O₃, as a mean over its interfaces, is 0.74 eV (22%) under the median of 2 laboratories' measurements. A 4×4 k-mesh moved r²SCAN's formation energies of seven defects by up to 0.03 eV (about 1%) in a stack on Si that is 12 Å wide, and a Si vacancy's by 0.18 eV (about 5%) in one of 11 Å. The search for forms had one round unless the method says two, and it can miss a lower one, above all in a glass. After one round, a harder search put some charge over 0.1 eV lower in r²SCAN in 18 of 70 random defects, by 0.55 eV on average (19% of those formation energies) and up to 1.3. After two, a third round did so in 8 of 50 others, by 0.47 eV on average (23% of those formation energies) and up to 1.0. A state with fewer than two unpaired electrons had our DFT code's light search for lower electronic states, and its standard one lowered none of 180 such states. In 139 defects, VASP's r²SCAN levels on the same structures differed by 0.02 eV on average (0.8% of the first layer's HSE06 gap).", "notes": ["In HSE06's charge +2 the stack has rebonded well beyond the defect, and an atom over 5 Å away has moved by over 1 Å. Its energy and levels include that rearrangement.", "In a cell of twice the area, charge +2 relaxed to other bonds, which is part of its change there.", "No vacancy was annealed. An ionic glass can close up around an ionised one, so charge +2 may reach lower forms, which would raise its levels. In two bulk cells of amorphous IGZO, anneals gained 0.5 to 0.9 eV, though much of that may have been the glass's own ageing.", "The defect may have further levels in its own layer's wider gap, since a charge whose orbital lies in the bands of Si can't be kept on it here.", "At a level outside the gap of Si, one of the two charges would in time give its carrier to those bands. It stays at the defect here, since this thin cell's gap is wider or its own atoms hold it."], "conventions": "Edges, levels and orbitals count from each functional's own valence edge of Si, where that layer comes nearest to the defect. A formation energy has the Fermi level there, and exchanges atoms with O₂ molecules. Atoms keep their numbers in the clean stack. The near atoms' places count from the defect's centre, with z across the layers. Each is at its periodic image nearest that, so a bond may cross the cell's edge. An IAO charge is an atom's charge in our DFT code's intrinsic atomic orbitals. A distortion includes any shift of whole layers against each other, which so small a cell can exaggerate.", "the_site_in_the_clean_stack_in_HSE06": {"atoms": [{"atom": "O200", "bonds_angstrom": ["Al 1.760", "Al 1.866", "Al 1.967"], "bond_angles_degrees": [108.1, 123.8, 127.2], "iao_charge": -0.88}], "distances_between_its_neighbours_angstrom": [3.02, 3.2, 3.43]}, "band_edges_eV": {"HSE06": {"Si": {"valence": 0.0, "conduction": 1.13}, "amorphous Al₂O₃": {"valence": -3.0, "conduction": 2.43}}, "HISS": {"Si": {"valence": 0.0, "conduction": 1.41}, "amorphous Al₂O₃": {"valence": -3.45, "conduction": 3.05}}, "TASK": {"Si": {"valence": 0.0, "conduction": 1.0}, "amorphous Al₂O₃": {"valence": -2.68, "conduction": 3.43}}, "r²SCAN": {"Si": {"valence": 0.0, "conduction": 0.76}, "amorphous Al₂O₃": {"valence": -2.4, "conduction": 1.98}}, "G₀W₀ from HSE06, in the bulk crystal, on HSE06's scale, with no like correction to the defect's levels": {"known_error": "G₀W₀'s edges aren't shown to be better than the hybrids'. It has no vertex terms or vibrations, its gap of Si is 1.41 eV, or 26% over the 1.12 measured at room temperature, and a start from r²SCAN made seven crystals' gaps 6 to 15% narrower.", "Si": {"valence": -0.55, "conduction": 0.86}}}, "lowest held charges as the Fermi level rises through the gap of Si": {"HSE06": ["+2", "0"], "HISS": ["+2", "0"], "TASK": ["+2", "0"], "r²SCAN": ["+2", "0"]}, "charge_transition_levels": [{"charges": "+2/+1", "eV": {"HSE06": 1.31, "HISS": 1.51, "TASK": 1.35, "r²SCAN": 1.04}, "against Si": {"over the conduction edge": ["HSE06", "HISS", "TASK", "r²SCAN"]}, "in_HSE06": {"both_charges_can_be_the_lowest": false, "mass_weighted_distortion_angstrom_root_u": 9.9, "note": "The two charges differ in their bonds, so the distortion and any relaxation energy include that rebonding, which may have a barrier.", "from the edges of Si, eV": {"over_valence": 1.31, "under_conduction": -0.18}, "from the edges of amorphous Al₂O₃, eV": {"over_valence": 4.31, "under_conduction": 1.12}, "eV in a cell of twice the area": 1.31}}, {"charges": "+2/0", "eV": {"HSE06": 0.81, "HISS": 1.11, "TASK": 0.68, "r²SCAN": 0.57}, "against Si": {"in the gap": ["HSE06", "HISS", "TASK", "r²SCAN"]}, "in_HSE06": {"both_charges_can_be_the_lowest": true, "mass_weighted_distortion_angstrom_root_u": 15.2, "note": "The two charges differ in their bonds, so the distortion and any relaxation energy include that rebonding, which may have a barrier.", "from the edges of Si, eV": {"over_valence": 0.81, "under_conduction": 0.32}, "from the edges of amorphous Al₂O₃, eV": {"over_valence": 3.81, "under_conduction": 1.62}, "eV in a cell of twice the area": 0.87}}, {"charges": "+1/0", "eV": {"HSE06": 0.31, "HISS": 0.71, "TASK": 0.02, "r²SCAN": 0.1}, "against Si": {"in the gap": ["HSE06", "HISS", "TASK", "r²SCAN"]}, "in_HSE06": {"both_charges_can_be_the_lowest": false, "mass_weighted_distortion_angstrom_root_u": 9.9, "note": "The two charges differ in their bonds, so the distortion and any relaxation energy include that rebonding, which may have a barrier.", "from the edges of Si, eV": {"over_valence": 0.31, "under_conduction": 0.82}, "from the edges of amorphous Al₂O₃, eV": {"over_valence": 3.31, "under_conduction": 2.13}, "eV in a cell of twice the area": 0.43}}], "U = E(q+1) + E(q−1) − 2E(q), in eV, by q": {"+1": {"HSE06": -1.0, "HISS": -0.8, "TASK": -1.32, "r²SCAN": -0.94}}, "charge_states": [{"charge": "+2", "formation_energy_eV": {"HSE06": 4.79, "HISS": 4.65, "r²SCAN": 5.59}, "in_HSE06": {"net_spin_moment_mu_B": 0, "atoms": [{"atom": "Al226", "bonds_angstrom": {"O227": 1.74, "O134": 1.801, "O165": 1.84, "O195": 1.858}, "bond_angles_degrees": [82.8, 98.4, 100.7, 110.9, 117.4, 147.3], "iao_charge": 1.4, "iao_charge_in_the_clean_stack": 1.37}, {"atom": "Al244", "bonds_angstrom": {"O159": 1.764, "O190": 1.795, "O211": 1.8, "O201": 1.824}, "bond_angles_degrees": [86.5, 96.6, 96.8, 108.0, 136.7, 140.4], "iao_charge": 1.37, "iao_charge_in_the_clean_stack": 1.38}, {"atom": "Al140", "bonds_angstrom": {"O135": 1.679, "O195": 1.798, "O206": 1.842, "O246": 1.844}, "bond_angles_degrees": [97.7, 103.2, 104.4, 106.3, 119.7, 121.5], "iao_charge": 1.38, "iao_charge_in_the_clean_stack": 1.33}, {"atom": "Al132", "bonds_angstrom": {"O236": 1.81, "O164": 1.837, "O198": 1.853, "O186": 1.881, "O178": 1.917}, "iao_charge": 1.31, "iao_charge_in_the_clean_stack": 1.29}, {"atom": "O201", "bonds_angstrom": {"Al254": 1.766, "Al244": 1.824, "Al148": 1.965}, "bond_angles_degrees": [102.5, 122.3, 125.3], "iao_charge": -0.89, "iao_charge_in_the_clean_stack": -0.88}, {"atom": "Al136", "bonds_angstrom": {"O184": 1.724, "O222": 1.732, "O209": 1.75, "O246": 1.753}, "bond_angles_degrees": [87.7, 98.6, 102.6, 113.9, 116.3, 137.2], "iao_charge": 1.38, "iao_charge_in_the_clean_stack": 1.35}, {"atom": "O195", "bonds_angstrom": {"Al140": 1.798, "Al226": 1.858, "Al229": 1.859}, "bond_angles_degrees": [86.6, 133.4, 138.9], "iao_charge": -0.89, "iao_charge_in_the_clean_stack": -0.91}, {"atom": "O152", "bonds_angstrom": {"Al145": 1.749, "Al162": 1.835, "Al172": 1.921}, "bond_angles_degrees": [92.3, 106.9, 144.1], "iao_charge": -0.91, "iao_charge_in_the_clean_stack": -0.87}], "distances_across_the_defect_angstrom": {"Al226–Al140": 3.42, "Al226–Al244": 4.8, "Al244–Al140": 4.97}, "new_bonds_angstrom": {"O116–Al253": 1.89, "O195–Al226": 1.86, "O201–Al244": 1.82}, "broken_bonds_angstrom": {"Al132–O201": 3.26, "Al136–O195": 3.23, "O152–Al253": 3.03, "Al154–O246": 2.62, "O188–Al218": 2.64, "O227–Al253": 3.36}, "largest_move_of_a_host_atom_angstrom": {"within 5 Å": 1.46, "beyond": 1.0}, "included_correction_for_periodic_images_eV": 0.18, "near_atoms_angstrom": {"O195": [1.18, -0.93, 1.23], "Al140": [1.77, 0.73, 0.85], "Al226": [-0.08, -2.15, 0.61], "O206": [2.03, 0.77, -0.97], "O227": [-1.56, -2.4, -0.27], "O135": [1.14, 2.05, 1.68], "O211": [-2.89, 0.24, 0.22], "O159": [-2.19, 0.34, -2.35], "O138": [-0.35, 2.36, -2.21], "Al187": [1.37, 1.72, -2.45], "Al244": [-2.74, 1.46, -1.1], "O134": [1.03, -3.24, -0.28], "O165": [-0.32, -2.46, 2.41], "O231": [0.48, 0.43, -3.43], "Al181": [-3.11, -1.65, 0.09], "Al229": [1.35, -2.03, 2.72], "O190": [-2.18, 3.0, -0.38], "O246": [3.54, 0.67, 1.36], "O209": [4.24, -1.3, -0.28], "Al162": [-1.11, -4.34, -0.92], "Al136": [4.41, -0.85, 1.4], "O152": [-0.67, -4.64, 0.83], "Al172": [1.25, -4.66, 0.92], "O201": [-3.79, 2.48, -2.19], "O184": [-4.9, -0.37, 1.91], "Al145": [-0.81, 5.12, 2.16], "O222": [4.55, -2.2, 2.48], "O178": [-1.4, 4.34, -3.5], "O198": [-2.43, -5.39, -1.54], "Al148": [-3.84, 2.38, -4.15], "Al254": [5.42, 2.88, -1.78], "O186": [-1.97, -4.36, -4.46], "O236": [-4.29, -4.22, -3.28], "Al132": [-2.97, -5.46, -3.31], "O164": [-3.92, 4.24, -4.33]}}, "change of HSE06's formation energy in a cell of twice the area, eV": -0.12, "higher_forms_without_the_electronic_search": {"HSE06": [{"eV_higher": 0.07, "net_spin_moment_mu_B": 0, "new_bonds_angstrom": {"O116–Al253": 1.87, "O121–Al253": 1.96, "O152–Al226": 1.8, "O177–Al191": 2.22, "O201–Al244": 1.88, "Al226–O247": 1.93}, "broken_bonds_angstrom": {"Al132–O201": 3.14, "O152–Al172": 2.76, "O152–Al253": 3.18, "Al154–O246": 2.73, "O171–Al187": 2.86, "Al175–O251": 2.67, "O227–Al253": 3.98}}], "r²SCAN": [{"eV_higher": 0.15, "net_spin_moment_mu_B": 0, "new_bonds_angstrom": {"O116–Al253": 1.87, "O121–Al253": 1.96, "O152–Al226": 1.81, "O177–Al191": 2.25, "O201–Al244": 1.88, "Al226–O247": 1.94}, "broken_bonds_angstrom": {"Al132–O201": 3.14, "O152–Al172": 2.77, "O152–Al253": 3.17, "Al154–O246": 2.74, "O171–Al187": 2.85, "Al175–O251": 2.65}}, {"eV_higher": 0.29, "net_spin_moment_mu_B": 0, "new_bonds_angstrom": {"O116–Al253": 1.85, "O152–Al226": 1.85, "O201–Al244": 1.86}, "broken_bonds_angstrom": {"Al132–O201": 3.14, "O152–Al253": 3.09, "Al154–O246": 2.55}}]}}, {"charge": "+1", "formation_energy_eV": {"HSE06": 6.1, "HISS": 6.15, "r²SCAN": 6.63}, "in_HSE06": {"net_spin_moment_mu_B": 1, "atoms": [{"atom": "Al226", "bonds_angstrom": {"O227": 1.827, "O134": 1.83, "O165": 1.841}, "bond_angles_degrees": [96.4, 96.7, 100.2], "iao_charge": 1.01, "iao_charge_in_the_clean_stack": 1.37}, {"atom": "Al244", "bonds_angstrom": {"O159": 1.771, "O211": 1.797, "O190": 1.798, "O201": 1.865}, "bond_angles_degrees": [85.1, 94.8, 96.2, 110.0, 136.0, 143.0], "iao_charge": 1.38, "iao_charge_in_the_clean_stack": 1.38}, {"atom": "Al140", "bonds_angstrom": {"O135": 1.682, "O195": 1.794, "O246": 1.817, "O206": 1.87}, "bond_angles_degrees": [83.8, 94.5, 110.0, 112.3, 120.0, 123.8], "iao_charge": 1.33, "iao_charge_in_the_clean_stack": 1.33}, {"atom": "Al132", "bonds_angstrom": {"O236": 1.812, "O164": 1.839, "O198": 1.849, "O186": 1.877, "O178": 1.924}, "iao_charge": 1.31, "iao_charge_in_the_clean_stack": 1.29}, {"atom": "O201", "bonds_angstrom": {"Al254": 1.762, "Al244": 1.865, "Al148": 1.949}, "bond_angles_degrees": [100.3, 117.7, 126.3], "iao_charge": -0.88, "iao_charge_in_the_clean_stack": -0.88}, {"atom": "Al154", "bonds_angstrom": {"O146": 1.744, "O129": 1.768, "O209": 1.771, "O206": 1.811}, "bond_angles_degrees": [102.0, 103.5, 105.8, 111.7, 115.0, 118.0], "iao_charge": 1.36, "iao_charge_in_the_clean_stack": 1.34}, {"atom": "O246", "bonds_angstrom": {"Al218": 1.777, "Al136": 1.809, "Al140": 1.817}, "bond_angles_degrees": [99.8, 122.3, 134.8], "iao_charge": -0.92, "iao_charge_in_the_clean_stack": -0.9}], "distances_across_the_defect_angstrom": {"Al226–Al140": 3.35, "Al226–Al244": 4.46, "Al244–Al140": 5.2}, "new_bonds_angstrom": {"O201–Al244": 1.86}, "broken_bonds_angstrom": {"Al132–O201": 3.16, "Al154–O246": 2.47}, "largest_move_of_a_host_atom_angstrom": {"within 5 Å": 1.47, "beyond": 0.85}, "hirshfeld_spins": {"Al226": 0.58}, "hyperfine_couplings_MHz": [{"atom": "Al226", "isotope": "Al-27", "isotropic": 1283.5, "principal_values": [1240.3, 1240.5, 1369.6]}, {"atom": "O227", "isotope": "O-17", "isotropic": -40.3, "principal_values": [-52.4, -34.4, -33.9]}, {"atom": "O195", "isotope": "O-17", "isotropic": -37.2, "principal_values": [-48.4, -31.7, -31.5]}, {"atom": "O134", "isotope": "O-17", "isotropic": -37.8, "principal_values": [-47.5, -33.1, -32.8]}], "localised_orbitals": [{"eV": -1.2, "spin": "up", "filling": 1.0, "share_on_the_near_atoms": 0.89, "largest_shares": {"Al226": 0.56}}, {"eV": 1.47, "spin": "down", "filling": 0.0, "share_on_the_near_atoms": 0.82, "largest_shares": {"Al226": 0.45}}], "included_correction_for_periodic_images_eV": 0.05, "near_atoms_angstrom": {"Al226": [-0.02, -1.8, 0.22], "Al140": [2.0, 0.78, 0.91], "O206": [2.14, 0.83, -0.95], "O195": [2.22, -0.87, 1.57], "O135": [1.2, 2.02, 1.73], "O165": [-0.14, -2.16, 2.02], "O211": [-2.95, 0.25, 0.19], "O227": [-1.64, -2.52, -0.25], "O159": [-2.19, 0.38, -2.35], "Al187": [1.39, 1.73, -2.37], "O138": [-0.34, 2.4, -2.18], "Al244": [-2.75, 1.49, -1.08], "O134": [1.01, -3.2, -0.33], "O231": [0.5, 0.47, -3.4], "Al181": [-3.2, -1.64, 0.04], "Al229": [1.51, -2.03, 2.67], "O190": [-2.15, 3.03, -0.36], "Al154": [3.81, 0.17, -1.17], "O246": [3.79, 0.92, 1.19], "O209": [4.26, -1.28, -0.27], "Al136": [4.19, -0.82, 1.49], "O146": [4.1, -0.32, -2.82], "O201": [-3.7, 2.6, -2.25], "O129": [4.9, 1.55, -0.96], "Al218": [4.73, 2.34, 0.69], "O178": [-1.35, 4.38, -3.48], "O198": [-2.43, -5.36, -1.57], "Al148": [-3.8, 2.41, -4.19], "Al254": [-5.39, 2.92, -1.87], "O186": [-1.93, -4.33, -4.48], "O236": [-4.28, -4.2, -3.33], "Al132": [-2.94, -5.43, -3.34], "O164": [-3.88, 4.28, -4.38]}}, "change of HSE06's formation energy in a cell of twice the area, eV": -0.12, "higher_forms_without_the_electronic_search": {"HSE06": [{"eV_higher": 0.05, "net_spin_moment_mu_B": 1, "new_bonds_angstrom": {"O195–Al226": 1.98, "O201–Al244": 1.88}, "broken_bonds_angstrom": {"Al132–O201": 3.23, "Al136–O195": 2.69, "Al154–O246": 2.71, "O171–Al187": 2.82, "Al175–O251": 2.59, "O188–Al218": 2.56}}], "r²SCAN": [{"eV_higher": 0.07, "net_spin_moment_mu_B": 1, "new_bonds_angstrom": {"O195–Al226": 2.0, "O201–Al244": 1.89}, "broken_bonds_angstrom": {"Al132–O201": 3.23, "Al136–O195": 2.68, "Al154–O246": 2.73, "O171–Al187": 2.85, "Al175–O251": 2.58, "O188–Al218": 2.63}}, {"eV_higher": 0.24, "net_spin_moment_mu_B": 1, "new_bonds_angstrom": {"O138–Al244": 1.97}}]}}, {"charge": "0", "formation_energy_eV": {"HSE06": 6.41, "HISS": 6.86, "r²SCAN": 6.72}, "in_HSE06": {"net_spin_moment_mu_B": 0, "atoms": [{"atom": "Al226", "bonds_angstrom": {"O165": 1.885, "O227": 1.899, "O134": 1.919}, "bond_angles_degrees": [89.1, 91.7, 92.5], "iao_charge": 0.8, "iao_charge_in_the_clean_stack": 1.37}, {"atom": "Al244", "bonds_angstrom": {"O159": 1.8, "O211": 1.802, "O190": 1.884, "O138": 2.221}, "bond_angles_degrees": [74.0, 78.6, 98.3, 102.3, 112.2, 173.5], "iao_charge": 1.16, "iao_charge_in_the_clean_stack": 1.38}, {"atom": "Al140", "bonds_angstrom": {"O135": 1.69, "O195": 1.804, "O206": 1.855, "O246": 1.867}, "bond_angles_degrees": [81.9, 87.5, 109.6, 117.2, 119.6, 122.3], "iao_charge": 1.28, "iao_charge_in_the_clean_stack": 1.33}], "distances_across_the_defect_angstrom": {"Al226–Al244": 3.11, "Al226–Al140": 3.2, "Al244–Al140": 3.81}, "largest_move_of_a_host_atom_angstrom": {"within 5 Å": 0.32, "beyond": 0.09}, "localised_orbitals": [{"eV": -0.93, "spin": "both", "filling": 1.0, "share_on_the_near_atoms": 0.89, "largest_shares": {"Al226": 0.39, "Al244": 0.17}}], "included_correction_for_periodic_images_eV": 0.0, "near_atoms_angstrom": {"Al226": [-0.07, -1.61, 0.18], "Al244": [-1.52, 1.02, -0.64], "Al140": [2.0, 0.76, 0.8], "O206": [2.24, 0.84, -1.04], "O211": [-2.67, 0.09, 0.39], "O135": [1.26, 2.0, 1.67], "O165": [-0.12, -2.11, 1.99], "O195": [2.3, -0.83, 1.6], "O138": [-0.3, 2.27, -2.01], "O159": [-2.06, 0.41, -2.24], "O227": [-1.65, -2.62, -0.11], "O134": [1.04, -3.09, -0.3], "Al187": [1.49, 1.71, -2.44], "O190": [-2.06, 2.8, -0.33], "O231": [0.51, 0.52, -3.49], "Al181": [-3.2, -1.7, 0.15], "Al229": [1.53, -2.01, 2.64], "O246": [3.85, 0.9, 0.97]}}, "change of HSE06's formation energy in a cell of twice the area, eV": 0.0, "higher_forms_without_the_electronic_search": {"r²SCAN": [{"eV_higher": 0.34, "net_spin_moment_mu_B": 0, "new_bonds_angstrom": {"O201–Al244": 1.88}, "broken_bonds_angstrom": {"Al132–O201": 3.12}}, {"eV_higher": 0.5, "net_spin_moment_mu_B": 0, "new_bonds_angstrom": {"O129–Al244": 1.79, "Al140–Al226": 2.62, "O177–Al191": 2.23}, "broken_bonds_angstrom": {"O129–Al154": 2.94, "Al140–O246": 2.77}}]}}], "to_add_to_HSE06's_formation_energies_eV": {"with O from amorphous Al₂O₃ that is in equilibrium with the element Al": -5.0}, "agreement_of_the_functionals": {"formation_energies_of_one_sign": "3 of 3"}, "run_times": ["r²SCAN relaxation in our DFT code, 23 runs (254 to 255 atoms): 63 to 1,104 s each on 16 vCPUs (AMD EPYC, Intel Xeon, Intel Xeon 6975P-C).", "search of the defect's forms with the learned potential PET-MAD, 2 runs (254 atoms): 410 to 438 s each on 16 vCPUs (AMD EPYC).", "r²SCAN single point with a search for lower states in our DFT code, 4 runs (254 to 255 atoms): 123 to 296 s each on 16 vCPUs (AMD EPYC, Intel Xeon).", "r²SCAN rough single points on the proposed forms in our DFT code, 7 runs (254 atoms): 29 to 405 s each on 16 vCPUs (AMD EPYC, AMD EPYC 9755, Intel Xeon, Intel Xeon 6975P-C).", "relaxations with a learned potential, and not DFT, 6 runs (254 atoms): 6 to 29 s each on one shared H100.", "HSE06 relaxation in our DFT code, 6 runs (254 to 255 atoms): 289 to 1,056 s each on 16 vCPUs (AMD EPYC, Intel Xeon, Intel Xeon 6975P-C).", "HSE06 single point with a search for lower states in our DFT code, 5 runs (254 to 255 atoms): 433 to 2,120 s each on 32 vCPUs (AMD EPYC, Intel Xeon).", "HISS single point with a search for lower states in our DFT code, 4 runs (254 to 255 atoms): 512 to 1,237 s each on 32 vCPUs (AMD EPYC, Intel Xeon).", "TASK single point with a search for lower states in our DFT code, 4 runs (254 to 255 atoms): 87 to 288 s each on 16 vCPUs (AMD EPYC, Intel Xeon).", "HSE06 relaxation in our DFT code (510 atoms): 31 s on one H200.", "HSE06 relaxation in our DFT code, 3 runs (509 atoms): 36 to 86 s each on one H100."]}